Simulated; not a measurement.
{"series": "On HfF₄(100), one Hf atom takes one CF₃COO after another", "what_changes": "their number", "about": "These values are gathered from the members' own records, and the series may have further members that aren't given here. A pair of members is compared in the methods that have both. The methods disagree on it if two put it in opposite orders, each by more than any stated margin, and it's otherwise too close to tell if one is within that margin. Signs are counted likewise. A percentage is null where the mean size is within the margin. Agreement between methods doesn't show that they're right.", "quantities": [{"quantity": "the energy to take up the last ligand from its acid, in eV", "methods_and_checks": ["A model of a step in thermal atomic layer etching. Materials and reagents are varied systematically, so this pair needn't be a known or workable etch. Each value is the energy of its equation's right side less the left, so a large positive one is a very unfavourable step. What isn't in square brackets is a gas. Each gas is the one written molecule, though some would condense or form dimers, as those of Al and Ga do strongly. Plane-wave PAW DFT, with no zero-point terms. Learned potentials proposed the structures, r²SCAN+rVV10 converged them, and any other method is a single point on those. RPBE has no dispersion term, so can put a state that dispersion binds, as it does a large adsorbed molecule, far too high. This sort missed our check against the temperatures at which chlorosilanes and TiCl₄ begin to etch fluoride powders, which tests only an order. Over 17 cases, the energy of an atom's whole removal from one flat face in r²SCAN+rVV10 put 28 of 38 like pairs (74%) in the measured order, where the mark was 75% and chance gives 50%. Those cases rest on seven slabs, and no other ligand or sort of surface was tested. With two or more ligands on the atom, one search alone can miss a far lower form. "], "members": [{"member": "1", "note": "[surface] + CF₃COOH → [Hf with 1 CF₃COO] + HF.", "r²SCAN+rVV10": -0.49, "HSE06-D3(BJ)": -0.43, "rev-vdW-DF2": -0.28, "RPBE": 0.42, "ωB97M-V": -0.51}, {"member": "2", "note": "[Hf with 1 CF₃COO] + CF₃COOH → [Hf with 2 CF₃COO] + HF.", "r²SCAN+rVV10": -0.33, "HSE06-D3(BJ)": -0.23, "rev-vdW-DF2": -0.09, "RPBE": 0.68, "ωB97M-V": -0.37}, {"member": "3", "note": "[Hf with 2 CF₃COO] + CF₃COOH → [Hf with 3 CF₃COO] + HF.", "r²SCAN+rVV10": -0.39, "HSE06-D3(BJ)": -0.32, "rev-vdW-DF2": -0.26, "RPBE": 0.4, "ωB97M-V": -0.49}, {"member": "4", "note": "[Hf with 3 CF₃COO] + CF₃COOH → [Hf with 4 CF₃COO] + HF. By a learned potential, the surface with 4 CF₃COO on its Hf atom and 4 F fewer is metastable by about 0.7 eV.", "r²SCAN+rVV10": 0.66, "HSE06-D3(BJ)": 0.9, "rev-vdW-DF2": 0.79, "RPBE": 1.63, "ωB97M-V": 0.57}], "agreement": {"margin": 0.03, "all methods but RPBE": {"on_each_member's_sign": {"agree": 4, "disagree": 0}, "on_each_pair's_order": {"agree": 5, "disagree": 0, "too_close_to_tell": 1}}, "all methods": {"on_each_member's_sign": {"agree": 1, "disagree": 3}, "on_each_pair's_order": {"agree": 5, "disagree": 0, "too_close_to_tell": 1}}, "HSE06-D3(BJ) against r²SCAN+rVV10": {"on_each_member's_sign": {"agree": 4, "disagree": 0}, "on_each_pair's_order": {"agree": 6, "disagree": 0}, "mean_difference": 0.117, "mean_absolute_difference_as_percent_of_the_mean_size": 25.1, "mean_absolute_difference_in_changes_between_members_as_percent_of_their_mean_size": 16.2}, "rev-vdW-DF2 against r²SCAN+rVV10": {"on_each_member's_sign": {"agree": 4, "disagree": 0}, "on_each_pair's_order": {"agree": 5, "disagree": 0, "too_close_to_tell": 1}, "mean_difference": 0.177, "mean_absolute_difference_as_percent_of_the_mean_size": 38.0, "mean_absolute_difference_in_changes_between_members_as_percent_of_their_mean_size": 11.7}, "ωB97M-V against r²SCAN+rVV10": {"on_each_member's_sign": {"agree": 4, "disagree": 0}, "on_each_pair's_order": {"agree": 5, "disagree": 0, "too_close_to_tell": 1}, "mean_difference": -0.0625, "mean_absolute_difference_as_percent_of_the_mean_size": 13.4, "mean_absolute_difference_in_changes_between_members_as_percent_of_their_mean_size": 8.3}, "RPBE against r²SCAN+rVV10": {"on_each_member's_sign": {"agree": 1, "disagree": 3}, "on_each_pair's_order": {"agree": 5, "disagree": 0, "too_close_to_tell": 1}, "mean_difference": 0.92, "mean_absolute_difference_as_percent_of_the_mean_size": 196.8, "mean_absolute_difference_in_changes_between_members_as_percent_of_their_mean_size": 20.5}}}, {"quantity": "the energy for the atom to leave with its ligands, in eV", "methods_and_checks": ["A model of a step in thermal atomic layer etching. Materials and reagents are varied systematically, so this pair needn't be a known or workable etch. Each value is the energy of its equation's right side less the left, so a large positive one is a very unfavourable step. What isn't in square brackets is a gas. Each gas is the one written molecule, though some would condense or form dimers, as those of Al and Ga do strongly. Plane-wave PAW DFT, with no zero-point terms. Learned potentials proposed the structures, r²SCAN+rVV10 converged them, and any other method is a single point on those. RPBE has no dispersion term, so can put a state that dispersion binds, as it does a large adsorbed molecule, far too high. This sort missed our check against the temperatures at which chlorosilanes and TiCl₄ begin to etch fluoride powders, which tests only an order. Over 17 cases, the energy of an atom's whole removal from one flat face in r²SCAN+rVV10 put 28 of 38 like pairs (74%) in the measured order, where the mark was 75% and chance gives 50%. Those cases rest on seven slabs, and no other ligand or sort of surface was tested. With two or more ligands on the atom, one search alone can miss a far lower form. "], "members": [{"member": "1", "note": "[Hf with 1 CF₃COO] → [vacancy] + HfF₃(CF₃COO).", "r²SCAN+rVV10": 4.38, "HSE06-D3(BJ)": 3.92, "rev-vdW-DF2": 3.28, "RPBE": 0.84, "ωB97M-V": 4.42}, {"member": "2", "note": "[Hf with 2 CF₃COO] → [vacancy] + HfF₂(CF₃COO)₂.", "r²SCAN+rVV10": 4.83, "HSE06-D3(BJ)": 4.3, "rev-vdW-DF2": 3.56, "RPBE": 0.55, "ωB97M-V": 4.87}, {"member": "3", "note": "[Hf with 3 CF₃COO] → [vacancy] + HfF(CF₃COO)₃.", "r²SCAN+rVV10": 5.31, "HSE06-D3(BJ)": 4.75, "rev-vdW-DF2": 3.99, "RPBE": 0.54, "ωB97M-V": 5.43}, {"member": "4", "note": "[Hf with 4 CF₃COO] → [vacancy] + Hf(CF₃COO)₄. By a learned potential, the surface with 4 CF₃COO on its Hf atom and 4 F fewer is metastable by about 0.7 eV.", "r²SCAN+rVV10": 4.82, "HSE06-D3(BJ)": 4.06, "rev-vdW-DF2": 3.44, "RPBE": -0.59, "ωB97M-V": 5.01}], "agreement": {"margin": 0.03, "all methods but RPBE": {"on_each_member's_sign": {"agree": 4, "disagree": 0}, "on_each_pair's_order": {"agree": 5, "disagree": 1}}, "all methods": {"on_each_member's_sign": {"agree": 3, "disagree": 1}, "on_each_pair's_order": {"agree": 1, "disagree": 4, "too_close_to_tell": 1}}, "HSE06-D3(BJ) against r²SCAN+rVV10": {"on_each_member's_sign": {"agree": 4, "disagree": 0}, "on_each_pair's_order": {"agree": 5, "disagree": 0, "too_close_to_tell": 1}, "mean_difference": -0.578, "mean_absolute_difference_as_percent_of_the_mean_size": 11.9, "mean_absolute_difference_in_changes_between_members_as_percent_of_their_mean_size": 33.2}, "rev-vdW-DF2 against r²SCAN+rVV10": {"on_each_member's_sign": {"agree": 4, "disagree": 0}, "on_each_pair's_order": {"agree": 5, "disagree": 0, "too_close_to_tell": 1}, "mean_difference": -1.27, "mean_absolute_difference_as_percent_of_the_mean_size": 26.2, "mean_absolute_difference_in_changes_between_members_as_percent_of_their_mean_size": 31.8}, "ωB97M-V against r²SCAN+rVV10": {"on_each_member's_sign": {"agree": 4, "disagree": 0}, "on_each_pair's_order": {"agree": 5, "disagree": 0, "too_close_to_tell": 1}, "mean_difference": 0.0975, "mean_absolute_difference_as_percent_of_the_mean_size": 2.0, "mean_absolute_difference_in_changes_between_members_as_percent_of_their_mean_size": 18.9}, "RPBE against r²SCAN+rVV10": {"on_each_member's_sign": {"agree": 3, "disagree": 1}, "on_each_pair's_order": {"agree": 1, "disagree": 3, "too_close_to_tell": 2}, "mean_difference": -4.5, "mean_absolute_difference_as_percent_of_the_mean_size": 93.1, "mean_absolute_difference_in_changes_between_members_as_percent_of_their_mean_size": 217.9}}}, {"quantity": "the energy of the whole removal from this site, in eV", "methods_and_checks": ["A model of a step in thermal atomic layer etching. Materials and reagents are varied systematically, so this pair needn't be a known or workable etch. Each value is the energy of its equation's right side less the left, so a large positive one is a very unfavourable step. What isn't in square brackets is a gas. Each gas is the one written molecule, though some would condense or form dimers, as those of Al and Ga do strongly. Plane-wave PAW DFT, with no zero-point terms. Learned potentials proposed the structures, r²SCAN+rVV10 converged them, and any other method is a single point on those. RPBE has no dispersion term, so can put a state that dispersion binds, as it does a large adsorbed molecule, far too high. This sort missed our check against the temperatures at which chlorosilanes and TiCl₄ begin to etch fluoride powders, which tests only an order. Over 17 cases, the energy of an atom's whole removal from one flat face in r²SCAN+rVV10 put 28 of 38 like pairs (74%) in the measured order, where the mark was 75% and chance gives 50%. Those cases rest on seven slabs, and no other ligand or sort of surface was tested. With two or more ligands on the atom, one search alone can miss a far lower form. "], "members": [{"member": "1", "note": "[surface] + CF₃COOH → [vacancy] + HfF₃(CF₃COO) + HF.", "r²SCAN+rVV10": 3.89, "HSE06-D3(BJ)": 3.48, "rev-vdW-DF2": 3.0, "RPBE": 1.25, "ωB97M-V": 3.91}, {"member": "2", "note": "[surface] + 2 CF₃COOH → [vacancy] + HfF₂(CF₃COO)₂ + 2 HF.", "r²SCAN+rVV10": 4.01, "HSE06-D3(BJ)": 3.64, "rev-vdW-DF2": 3.2, "RPBE": 1.65, "ωB97M-V": 3.99}, {"member": "3", "note": "[surface] + 3 CF₃COOH → [vacancy] + HfF(CF₃COO)₃ + 3 HF.", "r²SCAN+rVV10": 4.09, "HSE06-D3(BJ)": 3.76, "rev-vdW-DF2": 3.36, "RPBE": 2.04, "ωB97M-V": 4.07}, {"member": "4", "note": "[surface] + 4 CF₃COOH → [vacancy] + Hf(CF₃COO)₄ + 4 HF.", "r²SCAN+rVV10": 4.27, "HSE06-D3(BJ)": 3.98, "rev-vdW-DF2": 3.61, "RPBE": 2.54, "ωB97M-V": 4.21}], "agreement": {"margin": 0.03, "all methods but RPBE": {"on_each_member's_sign": {"agree": 4, "disagree": 0}, "on_each_pair's_order": {"agree": 6, "disagree": 0}}, "all methods": {"on_each_member's_sign": {"agree": 4, "disagree": 0}, "on_each_pair's_order": {"agree": 6, "disagree": 0}}, "HSE06-D3(BJ) against r²SCAN+rVV10": {"on_each_member's_sign": {"agree": 4, "disagree": 0}, "on_each_pair's_order": {"agree": 6, "disagree": 0}, "mean_difference": -0.35, "mean_absolute_difference_as_percent_of_the_mean_size": 8.6, "mean_absolute_difference_in_changes_between_members_as_percent_of_their_mean_size": 32.8}, "rev-vdW-DF2 against r²SCAN+rVV10": {"on_each_member's_sign": {"agree": 4, "disagree": 0}, "on_each_pair's_order": {"agree": 6, "disagree": 0}, "mean_difference": -0.772, "mean_absolute_difference_as_percent_of_the_mean_size": 19.0, "mean_absolute_difference_in_changes_between_members_as_percent_of_their_mean_size": 63.1}, "ωB97M-V against r²SCAN+rVV10": {"on_each_member's_sign": {"agree": 4, "disagree": 0}, "on_each_pair's_order": {"agree": 6, "disagree": 0}, "mean_difference": -0.02, "mean_absolute_difference_as_percent_of_the_mean_size": 0.7, "mean_absolute_difference_in_changes_between_members_as_percent_of_their_mean_size": 19.7}, "RPBE against r²SCAN+rVV10": {"on_each_member's_sign": {"agree": 4, "disagree": 0}, "on_each_pair's_order": {"agree": 6, "disagree": 0}, "mean_difference": -2.19, "mean_absolute_difference_as_percent_of_the_mean_size": 54.0, "mean_absolute_difference_in_changes_between_members_as_percent_of_their_mean_size": 249.2}}}, {"quantity": "the energy of the whole removal from the bulk crystal, in eV", "methods_and_checks": ["A model of a step in thermal atomic layer etching. Materials and reagents are varied systematically, so this pair needn't be a known or workable etch. Each value is the energy of its equation's right side less the left, so a large positive one is a very unfavourable step. What isn't in square brackets is a gas. Each gas is the one written molecule, though some would condense or form dimers, as those of Al and Ga do strongly. Plane-wave PAW DFT, with no zero-point terms. Learned potentials proposed the structures, r²SCAN+rVV10 converged them, and any other method is a single point on those. RPBE has no dispersion term, so can put a state that dispersion binds, as it does a large adsorbed molecule, far too high. This sort missed our check against the temperatures at which chlorosilanes and TiCl₄ begin to etch fluoride powders, which tests only an order. Over 17 cases, the energy of an atom's whole removal from one flat face in r²SCAN+rVV10 put 28 of 38 like pairs (74%) in the measured order, where the mark was 75% and chance gives 50%. Those cases rest on seven slabs, and no other ligand or sort of surface was tested. With two or more ligands on the atom, one search alone can miss a far lower form. "], "members": [{"member": "1", "note": "[Hf's share of the crystal] + CF₃COOH → HfF₃(CF₃COO) + HF.", "r²SCAN+rVV10": 2.96, "HSE06-D3(BJ)": 2.64, "rev-vdW-DF2": 2.29, "RPBE": 0.93, "ωB97M-V": 3.0}, {"member": "2", "note": "[Hf's share of the crystal] + 2 CF₃COOH → HfF₂(CF₃COO)₂ + 2 HF.", "r²SCAN+rVV10": 3.09, "HSE06-D3(BJ)": 2.79, "rev-vdW-DF2": 2.48, "RPBE": 1.33, "ωB97M-V": 3.08}, {"member": "3", "note": "[Hf's share of the crystal] + 3 CF₃COOH → HfF(CF₃COO)₃ + 3 HF.", "r²SCAN+rVV10": 3.17, "HSE06-D3(BJ)": 2.92, "rev-vdW-DF2": 2.64, "RPBE": 1.72, "ωB97M-V": 3.15}, {"member": "4", "note": "[Hf's share of the crystal] + 4 CF₃COOH → Hf(CF₃COO)₄ + 4 HF.", "r²SCAN+rVV10": 3.35, "HSE06-D3(BJ)": 3.13, "rev-vdW-DF2": 2.89, "RPBE": 2.22, "ωB97M-V": 3.3}], "agreement": {"margin": 0.03, "all methods but RPBE": {"on_each_member's_sign": {"agree": 4, "disagree": 0}, "on_each_pair's_order": {"agree": 6, "disagree": 0}}, "all methods": {"on_each_member's_sign": {"agree": 4, "disagree": 0}, "on_each_pair's_order": {"agree": 6, "disagree": 0}}, "HSE06-D3(BJ) against r²SCAN+rVV10": {"on_each_member's_sign": {"agree": 4, "disagree": 0}, "on_each_pair's_order": {"agree": 6, "disagree": 0}, "mean_difference": -0.272, "mean_absolute_difference_as_percent_of_the_mean_size": 8.7, "mean_absolute_difference_in_changes_between_members_as_percent_of_their_mean_size": 28.0}, "rev-vdW-DF2 against r²SCAN+rVV10": {"on_each_member's_sign": {"agree": 4, "disagree": 0}, "on_each_pair's_order": {"agree": 6, "disagree": 0}, "mean_difference": -0.567, "mean_absolute_difference_as_percent_of_the_mean_size": 18.1, "mean_absolute_difference_in_changes_between_members_as_percent_of_their_mean_size": 56.8}, "ωB97M-V against r²SCAN+rVV10": {"on_each_member's_sign": {"agree": 4, "disagree": 0}, "on_each_pair's_order": {"agree": 6, "disagree": 0}, "mean_difference": -0.01, "mean_absolute_difference_as_percent_of_the_mean_size": 1.0, "mean_absolute_difference_in_changes_between_members_as_percent_of_their_mean_size": 22.4}, "RPBE against r²SCAN+rVV10": {"on_each_member's_sign": {"agree": 4, "disagree": 0}, "on_each_pair's_order": {"agree": 6, "disagree": 0}, "mean_difference": -1.59, "mean_absolute_difference_as_percent_of_the_mean_size": 50.7, "mean_absolute_difference_in_changes_between_members_as_percent_of_their_mean_size": 240.8}}}]}